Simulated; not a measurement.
{"material": "amorphous Al₅₇Sr₄₃ oxide", "nominal_atomic_percent": {"Al": 24.95, "O": 56.24, "Sr": 18.82}, "how_its_cells_were_made": "The learned potential PET-MAD-S 1.6 cooled 6 melts of about 99 atoms (starting temperature 3500 to 3900 K) at 77 to 87 K/ps, with its pressure corrected to DFT's, to 45% of their starting temperature, and then to 300 K in a few ps. VASP, in r²SCAN+rVV10 without spin, then relaxed each glass's atoms and volume at 0 K. Springs kept the hot anions from pairing. So fast a quench leaves more disorder than a real glass has, and the composition may really crystallise or unmix.", "cells": 6, "density": {"method": "The volume that VASP's r²SCAN+rVV10 gave after the learned potential's quench.", "known_error": "It was 4% from the measured density (root mean square) in 45 oxide glasses and dense films.", "g_per_cm3": 3.67}, "thermal_conductivity": {"method": "Calculated by the harmonic theory of Allen and Feldman, in r²SCAN+rVV10 without spin, by our plane-wave PAW DFT code. That relaxed each cell's atoms again at its volume, to 0.003 eV/Å, and found its force constants by perturbation theory, at 500 eV and Γ. They were interpolated to 4×4×4 wavevectors, with the long-ranged forces of the Born charges. A mode's diffusivity sums its couplings to the others by the heat flux, and we gave that sum's delta function a Gaussian's standard deviation of 1.1 to 1.2 meV, which is four spacings of the lower half of the modes. The modes have Bose–Einstein statistics, and the structure is frozen at every temperature. Anharmonicity, the long free paths of sound waves, any electrons' heat and a film's interfaces are left out.", "known_error": "It usually reads low, and it failed its check on films. For about 55 bulk oxide glasses at room temperature, it gave a median 0.8 of the measured value, and 0.65 to 1.1 for eight in ten. About a quarter of those were measured as diffusivities, which we multiplied by our own heat capacities. For 19 oxide and nitride films the median was 0.8 too, but that range was 0.5 to 1.6, and it predicted the changes between one laboratory's films no better than assuming none. In–Zn and In–Ga–Zn oxides read 0.45 to 0.75, and no oxide of Hf or Zr could be checked. Other temperatures are nearly unchecked, and the cold values can be much lower still, as Si₃N₄'s was at 100 K.", "numerical_tests": "In tests on three to fourteen oxide cells each, other k-points, a higher cutoff or HSE06 moved the value at 300 K by under 2%. Twice the atoms moved Al₂O₃'s by 2%, and SiO₂'s by −1 ± 8%. VASP's force constants, with our own sum, agreed within 3% in two cells.", "at_300_k_w_per_m_k": 0.75, "its_standard_error_over_the_cells": 0.01, "by_cell_at_300_k_w_per_m_k": {"1": 0.758, "2": 0.725, "3": 0.748, "4": 0.735, "5": 0.736, "6": 0.796}, "thermal_diffusivity_at_300_k_mm2_per_s": 0.365, "by_temperature_w_per_m_k": {"100 K": 0.401, "150 K": 0.541, "200 K": 0.636, "250 K": 0.702, "300 K": 0.75, "400 K": 0.81, "500 K": 0.844, "600 K": 0.865}}, "minimum_thermal_conductivity": {"method": "Cahill and Pohl's formula, for comparison, with the speeds of sound from Voigt's averages of VASP's r²SCAN+rVV10 elastic constants. For those a learned potential proposed how the ions follow a strain.", "known_error": "For about 75 oxides and nitrides, the value at 300 K was a median 1.0 times the measured one, and 0.7 to 1.6 for eight in ten. Such cells' Young's moduli average about a fifth under the measured ones, so the speeds are probably a tenth low.", "longitudinal_and_transverse_speeds_km_per_s": [5.5, 2.96], "at_300_k_w_per_m_k": 0.94, "at_high_temperature_w_per_m_k": 1.1}, "thermodynamics": {"method": "Our harmonic sums over the same r²SCAN+rVV10 modes of our DFT code, at constant volume.", "known_error": "They weren't checked against measurements. They leave out anharmonicity, expansion, the glass transition and the configurational entropy.", "heat_capacity_j_per_g_k": {"100 K": 0.241, "150 K": 0.353, "200 K": 0.44, "250 K": 0.508, "300 K": 0.561, "400 K": 0.632, "500 K": 0.674, "600 K": 0.701}, "vibrational_entropy_at_300_k_j_per_k_and_mole_of_atoms": 19.5, "zero_point_energy_mev_per_atom": 74.1}, "vibrations": {"method": "Our sums over the same harmonic r²SCAN+rVV10 modes and Allen–Feldman diffusivities of our DFT code, with the cells pooled. A participation ratio is 1 where all atoms share a mode's energy equally.", "known_error": "They weren't checked against measurements. In four cells of various glasses, VASP's wavenumbers agreed within about 5 cm⁻¹ (root mean square). So small a cell describes the lowest band poorly, and overstates a localised mode's participation ratio.", "columns": ["per cent of the modes", "their mean diffusivity in mm²/s", "per cent of the conductivity at 300 K", "their mean participation ratio at Γ", "per cent of the infrared intensity at Γ, by the Born charges of every cell"], "by_wavenumber_per_cm": {"0 to 100": [9.8, 0.579, 21.4, 0.19, 1.4], "100 to 200": [18.6, 0.433, 29.3, 0.33, 7.2], "200 to 300": [15.7, 0.361, 19.0, 0.44, 7.9], "300 to 400": [13.5, 0.35, 14.2, 0.41, 10.0], "400 to 500": [10.2, 0.289, 7.8, 0.36, 9.5], "500 to 600": [6.4, 0.165, 2.3, 0.26, 6.6], "600 to 700": [7.5, 0.176, 2.4, 0.23, 14.9], "700 to 800": [8.8, 0.157, 2.0, 0.18, 23.7], "800 to 900": [6.9, 0.185, 1.4, 0.14, 14.6], "900 to 1000": [2.3, 0.122, 0.3, 0.06, 4.1], "1000 to 1100": [0.1, 0.107, 0.0, 0.02, 0.2]}}, "dielectric_response": {"method": "Perturbation theory in r²SCAN+rVV10 by our DFT code, on a shifted 2×2×2 mesh, with the ions' part from the harmonic modes at Γ. One soft mode can dominate that part in a cell, so these are medians over every cell.", "known_error": "These weren't themselves checked against measurements. In 356 oxide cells both constants were a median 2% above those of a method in VASP, whose static constant erred by about 25% against measured oxides. That one was 1.6 to 1.8 times too high for five of nine films with much La or Zr, and only 0.4 to 0.6 of the four highest measured constants, those of Nb₂O₅, SrTa₂O₆, LaLuO₃ and a bismuth borate.", "electronic_dielectric_constant": 2.86, "static_dielectric_constant": 10.0, "mean_born_charges_e": {"Al": 2.48, "O": -1.9, "Sr": 2.39}}, "run_times": ["r²SCAN+rVV10 relaxation, perturbation theory with a field and Allen–Feldman sums in our DFT code, 6 runs (96 to 103 atoms): 427 to 562 s each on 16 vCPUs (AMD EPYC)."]}